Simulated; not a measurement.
{"material": "amorphous SiO₂/largely crystalline HfO₂ with an oxide layer of 50% Nb and 50% P", "family": "dipole layers between amorphous silica and largely crystalline hafnia", "design": {"dopant": "P", "codopant": "Nb", "share": 50}, "added_cations_1e14_per_cm2": {"Nb": 3.63, "P": 3.63}, "method": "Learned potentials made this structure. NEP89 quenched the two films, and PET-MAD relaxed them, and then, with every mass set to 25 u, melted the middle of the stack at 5000 K, held it at 3200 K for 4.5 ps, cooled it to 1400 K in 9 ps and then to 100 K, and relaxed it. r²SCAN at 500 eV (PAW, Γ point, dipole correction) then relaxed it for up to 12 steps, towards 0.12 eV/Å. Atoms tagged 0 stayed where the potentials put them, and those tagged 2 moved as one body. The undoped stacks' and crystalline oxides' values were calculated beforehand in the DFT code, with the same PAW files. A threshold shift is the vacuum step of a blank, which is the same stack with a layer of HfO₂, less this stack's. In trials with P alone, no chain of bonds joined the silica to the hafnia in 3 of 16 cells. The shift of such a cell is that of two separate faces with the oxide between them, and not of a bonded gate stack.", "check_against_measurements": "This method missed its check: for six elements, differences between mean shifts were 0.32 V off, where 0.25 was allowed and predicting no change gives 0.44. That supports a large change's direction, and not its size. The other quantities are unchecked. No measured shift was compared for Nb. No measured shift was compared for P.", "limits": "There is no silicon channel, gate metal or fixed charge, and the layer was put at the interface by hand. The potentials have no explicit long-range electrostatics. PET-MAD's energies favour large dipoles more than r²SCAN's do, so it probably exaggerates differences between layers. The slab's free faces can set its gap. The melt's height is fixed by an assumed volume for each oxide, which the added thickness mostly repeats.", "note": "This is one small glass. Its step scatters from glass to glass by 0.6 to 1.2 V, depending on the layer, so only the mean of many is a prediction. A state's shares are as the DFT code divides it among the atoms, and another division would give other shares.", "zero_of_the_shifts": "The blank only adds HfO₂ to HfO₂, which should shift nothing, yet its vacuum step lies 0.26 ± 0.05 V from that of the stack with no layer, for an unknown cause. So the zero of these shifts is unsure by about that much, and those from the blank were mostly more negative than the measured ones.", "threshold_shift_of_all_cells_V": {"mean": -0.368, "standard_error": 0.099, "cells": 125, "mean_from_the_stack_with_no_layer": -0.098}, "r2SCAN": {"vacuum_step_hafnia_less_silica_eV": 0.729, "slab_gap_eV": 3.103, "highest_filled_state_shares": {"Si": 0.0, "O": 0.93, "Hf": 0.06, "Nb": 0.0, "P": 0.0}, "lowest_empty_state_shares": {"Si": 0.0, "O": 0.36, "Hf": 0.09, "Nb": 0.55, "P": 0.0}, "threshold_shift_V": -1.126, "largest_force_left_eV_per_angstrom": 0.062, "dopants": {"Nb": {"effective_coordination_number": 4.5, "oxygen_bond_angstrom": 1.9, "share_of_its_oxygens_on_Si": 0.42, "share_of_its_oxygens_on_Hf": 0.63}, "P": {"effective_coordination_number": 3.9, "oxygen_bond_angstrom": 1.531, "share_of_its_oxygens_on_Si": 0.2, "share_of_its_oxygens_on_Hf": 0.6}}, "Si_O_Si_bridges": 40, "oxygens_on_one_Si": 16, "O_O_bonds": 0}, "structure_from_the_learned_potentials": {"cell_angstrom": [10.5, 10.5, 31.0], "elements": "Si O O Si Si Si Si O O Si Si O Si O O O O O O Si O O Si O O O O Si O Si O Si O O O O O O Si O O O Si O Si O Si Si O Si O Si Si O O Si O O O O O O O Si O Si O O O O O O O O O O Hf O O O O O O Hf Hf O Hf Hf Hf Hf O Hf O O Hf Hf Hf O O O O O O Hf Hf O O O O O O O Hf O O Hf O O O O O Hf O Hf O O O O O O O Hf O Hf O Hf Hf O O O Hf O Hf Hf O Nb O Nb O O P O O O Nb O O O O P O O O O P Nb P O O O O O", "tags": "1110011111001010100011011001101010001010101110000111001010011011011101011112112112111111121112112111212211211121221112212111221212211211211122111111111111111111111111111111", "positions_angstrom": [[4.363, 2.216, 12.215], [4.574, 5.047, 10.187], [7.364, 10.062, 13.89], [3.596, 3.694, 6.581], [5.059, 10.08, 8.401], [8.021, 6.269, 13.552], [5.062, 6.536, 10.528], [5.427, 1.073, 11.815], [7.848, 3.533, 10.736], [2.864, 8.389, 11.495], [6.963, 6.134, 8.168], [6.933, 4.547, 8.459], [0.168, 10.092, 11.094], [4.485, 0.013, 5.19], [8.806, 6.335, 14.991], [4.47, 0.942, 7.704], [5.296, 3.47, 12.79], [0.477, 1.61, 7.848], [4.698, 9.013, 7.253], [1.615, 8.083, 7.04], [6.589, 5.82, 14.13], [10.262, 5.826, 9.311], [4.222, 6.594, 6.534], [10.369, 3.856, 11.161], [1.142, 1.01, 16.539], [10.227, 4.294, 7.19], [6.672, 10.283, 8.567], [5.172, 10.058, 11.385], [5.609, 2.632, 16.446], [5.058, 1.201, 6.187], [8.537, 5.161, 12.553], [3.952, 9.093, 5.789], [10.016, 10.391, 9.66], [4.401, 7.62, 5.253], [2.312, 8.982, 5.83], [0.42, 6.954, 6.967], [5.312, 6.478, 12.131], [8.428, 6.353, 7.466], [4.379, 3.543, 9.68], [5.656, 6.439, 7.276], [6.621, 9.342, 11.515], [4.059, 3.789, 8.128], [8.079, 10.45, 15.306], [3.558, 2.768, 10.886], [7.171, 3.226, 9.333], [4.502, 2.638, 5.737], [7.608, 0.792, 7.668], [0.862, 3.185, 7.665], [8.03, 2.126, 8.54], [7.859, 9.248, 12.564], [3.922, 9.404, 12.217], [0.684, 4.779, 10.151], [9.959, 5.845, 7.706], [2.048, 3.235, 6.565], [9.349, 9.764, 12.063], [10.395, 0.1, 8.102], [6.421, 6.851, 9.609], [1.39, 3.783, 9.092], [3.802, 5.15, 5.932], [4.53, 9.949, 9.889], [9.027, 2.552, 12.915], [8.996, 0.065, 7.239], [3.518, 1.606, 13.423], [4.355, 3.677, 16.499], [0.916, 9.347, 7.84], [8.933, 3.774, 11.875], [5.718, 2.637, 9.646], [1.12, 10.367, 14.188], [6.688, 1.162, 6.352], [3.749, 7.539, 10.394], [2.917, 7.122, 7.448], [8.091, 7.695, 12.871], [4.245, 2.865, 21.366], [1.404, 3.758, 21.258], [9.542, 3.075, 16.156], [6.84, 0.321, 25.81], [4.954, 4.233, 19.835], [3.051, 5.096, 13.057], [8.77, 6.098, 24.17], [6.579, 4.043, 21.155], [0.692, 7.703, 16.341], [10.034, 4.057, 23.428], [1.096, 8.777, 20.806], [5.852, 10.116, 21.017], [0.297, 9.697, 16.05], [6.33, 2.746, 18.735], [0.133, 4.2, 19.723], [5.107, 7.006, 21.34], [0.375, 2.409, 22.494], [5.368, 5.898, 24.679], [9.293, 7.723, 22.023], [5.686, 2.404, 22.778], [1.165, 0.901, 19.33], [3.681, 9.489, 24.638], [2.473, 10.172, 20.254], [10.441, 5.996, 22.875], [7.707, 7.676, 23.463], [3.837, 5.391, 21.028], [4.224, 0.27, 16.65], [4.506, 4.832, 15.353], [6.753, 4.899, 25.653], [3.975, 10.478, 21.746], [0.473, 7.598, 23.933], [5.6, 9.94, 24.619], [9.914, 7.761, 19.976], [6.583, 8.498, 21.903], [7.514, 2.764, 23.72], [6.226, 6.233, 22.881], [10.216, 5.873, 20.816], [3.636, 7.772, 22.336], [2.092, 2.561, 23.554], [0.715, 6.48, 18.604], [2.845, 0.632, 23.382], [6.166, 7.968, 24.79], [1.214, 3.462, 18.338], [6.271, 7.866, 18.508], [4.891, 8.562, 19.974], [6.486, 0.353, 23.002], [4.726, 4.184, 23.656], [8.76, 4.021, 18.808], [3.614, 6.629, 25.181], [3.017, 4.172, 22.508], [9.719, 2.561, 20.795], [2.688, 0.932, 15.08], [8.649, 9.355, 24.081], [9.993, 0.889, 23.525], [10.188, 9.355, 18.256], [9.005, 2.485, 25.759], [8.627, 1.496, 18.545], [1.941, 5.724, 23.147], [4.561, 1.375, 24.206], [7.88, 2.896, 17.074], [4.145, 4.215, 18.002], [8.283, 1.013, 24.64], [5.763, 6.142, 19.461], [10.318, 9.435, 22.785], [8.407, 4.14, 24.854], [9.342, 10.067, 20.872], [1.521, 0.791, 21.756], [6.664, 1.436, 20.966], [2.564, 7.756, 23.937], [1.559, 9.688, 23.686], [0.974, 3.173, 16.452], [7.808, 2.862, 20.214], [1.188, 2.531, 14.309], [0.016, 1.451, 13.453], [4.67, 8.334, 17.107], [4.946, 5.127, 13.521], [2.709, 9.398, 18.286], [0.974, 5.258, 16.356], [8.07, 6.148, 16.344], [9.307, 6.269, 17.296], [8.857, 9.178, 15.916], [2.339, 7.397, 12.686], [9.922, 0.368, 19.3], [3.045, 2.785, 16.058], [0.591, 5.676, 13.364], [6.468, 10.099, 18.714], [9.442, 0.764, 14.891], [1.815, 5.922, 12.617], [7.419, 4.796, 16.502], [2.634, 9.319, 15.784], [7.28, 0.902, 16.33], [0.7, 0.984, 11.743], [0.401, 6.436, 17.095], [5.537, 1.057, 18.0], [3.551, 9.336, 17.028], [4.241, 0.928, 19.235], [8.049, 7.834, 19.369], [1.724, 5.649, 11.049], [1.456, 9.079, 10.982], [7.07, 7.207, 16.709]]}, "structure_after_r2SCAN": {"cell_angstrom": [10.5, 10.5, 31.0], "elements": "Si O O Si Si Si Si O O Si Si O Si O O O O O O Si O O Si O O O O Si O Si O Si O O O O O O Si O O O Si O Si O Si Si O Si O Si Si O O Si O O O O O O O Si O Si O O O O O O O O O O Hf O O O O O O Hf Hf O Hf Hf Hf Hf O Hf O O Hf Hf Hf O O O O O O Hf Hf O O O O O O O Hf O O Hf O O O O O Hf O Hf O O O O O O O Hf O Hf O Hf Hf O O O Hf O Hf Hf O Nb O Nb O O P O O O Nb O O O O P O O O O P Nb P O O O O O", "tags": "1110011111001010100011011001101010001010101110000111001010011011011101011112112112111111121112112111212211211121221112212111221212211211211122111111111111111111111111111111", "positions_angstrom": [[4.441, 2.272, 12.258], [4.608, 5.067, 10.155], [7.57, 10.03, 13.979], [3.596, 3.694, 6.581], [5.059, 10.08, 8.401], [8.078, 6.296, 13.56], [5.097, 6.545, 10.525], [5.483, 1.117, 11.825], [7.884, 3.514, 10.756], [2.945, 8.426, 11.475], [6.963, 6.134, 8.168], [6.933, 4.547, 8.459], [0.264, 10.14, 11.109], [4.485, 0.013, 5.19], [8.905, 6.45, 14.968], [4.47, 0.942, 7.704], [5.365, 3.545, 12.808], [0.477, 1.61, 7.848], [4.698, 9.013, 7.253], [1.615, 8.083, 7.04], [6.628, 5.946, 14.167], [10.292, 5.84, 9.306], [4.222, 6.594, 6.534], [10.384, 3.898, 11.172], [1.351, 1.144, 16.625], [10.227, 4.294, 7.19], [6.672, 10.283, 8.567], [5.262, 10.092, 11.411], [5.819, 2.761, 16.542], [5.058, 1.201, 6.187], [8.527, 5.082, 12.649], [3.952, 9.093, 5.789], [10.084, 10.441, 9.68], [4.401, 7.62, 5.253], [2.312, 8.982, 5.83], [0.42, 6.954, 6.967], [5.363, 6.495, 12.116], [8.428, 6.353, 7.466], [4.401, 3.554, 9.688], [5.656, 6.439, 7.276], [6.729, 9.42, 11.573], [4.059, 3.789, 8.128], [8.273, 10.522, 15.382], [3.606, 2.807, 10.932], [7.191, 3.233, 9.352], [4.502, 2.638, 5.737], [7.608, 0.792, 7.668], [0.862, 3.185, 7.665], [8.03, 2.126, 8.54], [7.988, 9.26, 12.599], [4.025, 9.396, 12.229], [0.71, 4.794, 10.158], [9.959, 5.845, 7.706], [2.048, 3.235, 6.565], [9.473, 9.758, 12.075], [10.395, 0.1, 8.102], [6.453, 6.862, 9.599], [1.39, 3.783, 9.092], [3.802, 5.15, 5.932], [4.594, 9.97, 9.914], [9.16, 2.493, 12.922], [8.996, 0.065, 7.239], [3.65, 1.661, 13.497], [4.565, 3.796, 16.604], [0.916, 9.347, 7.84], [8.97, 3.733, 11.919], [5.735, 2.642, 9.644], [1.345, 10.474, 14.291], [6.688, 1.162, 6.352], [3.8, 7.558, 10.368], [2.917, 7.122, 7.448], [8.187, 7.679, 12.788], [4.628, 3.102, 21.469], [1.778, 3.994, 21.333], [9.781, 3.2, 16.158], [7.225, 0.567, 25.911], [5.316, 4.452, 19.919], [3.099, 5.162, 13.11], [9.155, 6.344, 24.27], [6.968, 4.287, 21.203], [0.908, 7.826, 16.369], [10.419, 4.303, 23.529], [1.459, 9.005, 20.868], [6.229, 10.347, 21.146], [0.474, 9.812, 16.193], [6.674, 2.927, 18.809], [0.474, 4.431, 19.803], [5.498, 7.226, 21.446], [0.756, 2.659, 22.592], [5.753, 6.144, 24.78], [9.673, 7.966, 22.119], [6.066, 2.661, 22.892], [1.565, 1.126, 19.411], [4.066, 9.735, 24.738], [2.854, 10.408, 20.367], [10.824, 6.24, 22.985], [8.092, 7.922, 23.564], [4.228, 5.62, 21.129], [4.474, 0.423, 16.763], [4.63, 4.913, 15.407], [7.138, 5.145, 25.754], [4.355, 10.707, 21.859], [0.858, 7.845, 24.034], [5.985, 10.186, 24.72], [10.275, 7.977, 20.091], [6.976, 8.73, 22.004], [7.899, 3.01, 23.821], [6.619, 6.465, 22.981], [10.592, 6.103, 20.919], [4.04, 8.007, 22.444], [2.477, 2.807, 23.655], [0.924, 6.6, 18.618], [3.23, 0.879, 23.483], [6.551, 8.214, 24.89], [1.474, 3.638, 18.384], [6.627, 8.08, 18.597], [5.3, 8.785, 20.085], [6.871, 0.599, 23.103], [5.111, 4.431, 23.757], [9.104, 4.207, 18.862], [3.999, 6.875, 25.282], [3.394, 4.42, 22.608], [10.081, 2.774, 20.878], [2.908, 1.017, 15.221], [9.034, 9.601, 24.182], [10.378, 1.135, 23.626], [10.567, 9.58, 18.331], [9.39, 2.731, 25.86], [9.011, 1.672, 18.593], [2.326, 5.97, 23.248], [4.946, 1.621, 24.307], [8.166, 3.022, 17.133], [4.425, 4.367, 18.101], [8.668, 1.26, 24.741], [6.118, 6.359, 19.536], [10.702, 9.686, 22.901], [8.792, 4.386, 24.955], [9.712, 10.302, 20.968], [1.892, 1.026, 21.857], [7.012, 1.672, 21.053], [2.949, 8.002, 24.038], [1.944, 9.934, 23.786], [1.203, 3.308, 16.517], [8.163, 3.07, 20.281], [1.369, 2.647, 14.356], [0.241, 1.509, 13.529], [4.974, 8.5, 17.202], [5.006, 5.194, 13.569], [3.036, 9.534, 18.434], [1.216, 5.388, 16.363], [8.264, 6.252, 16.366], [9.538, 6.364, 17.255], [9.033, 9.296, 16.102], [2.379, 7.432, 12.64], [10.32, 0.6, 19.405], [3.258, 2.891, 16.163], [0.618, 5.733, 13.319], [6.791, 10.324, 18.777], [9.64, 0.807, 14.938], [1.866, 5.954, 12.604], [7.635, 4.889, 16.523], [2.89, 9.441, 15.932], [7.502, 1.041, 16.366], [0.835, 1.002, 11.782], [0.618, 6.55, 17.109], [5.813, 1.254, 18.084], [3.838, 9.482, 17.156], [4.538, 1.114, 19.34], [8.429, 8.051, 19.405], [1.796, 5.629, 11.04], [1.561, 9.138, 10.942], [7.284, 7.303, 16.786]]}, "run_times": ["melt and quench of 2 cells with the learned potential PET-MAD, 64 runs (172 atoms): 2,159 to 6,848 s each on 4 vCPUs (AMD EPYC, Intel Xeon).", "r²SCAN relaxation, 127 runs (172 atoms): 137 to 785 s each on 16 vCPUs (AMD EPYC, Intel Xeon).", "HSE06 single point, 4 runs (172 atoms): 536 to 922 s each on 16 vCPUs (AMD EPYC, Intel Xeon)."]}